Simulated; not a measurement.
{"formula": "BaBiO(AsO4)", "space_group": "C2/m", "property": "refractive index and optical absorption", "method": {"name": "r²SCAN by independent particles, moved to HSE06's gap, without excitons, local fields, phonons or spin–orbit coupling", "program": "dft", "known_error": "In our tests on 54 crystals with direct gaps over 1.2 eV, it missed the refractive index measured below the gap by 3% on average, while Abbe numbers were about a quarter too high, and absorption near the edge was often only half the measured."}, "notes": ["If p, d or f levels of Bi form a band edge, spin–orbit coupling mixes them, which can brighten a weak or forbidden transition, though not one that parity forbids, and can shrink the spread between polarisations.", "The onsets share the error of HSE06's gap. In our tests on 56 compounds of Tl, Pb or Bi, HSE06 without spin–orbit coupling missed the measured gap by 0.5 eV on average, and was usually too wide.", "Coordinates of k are in the reciprocal axes of the conventional cell.", "The remaining notes are on the crystal's structure and ground state.", "With spin–orbit coupling a gap in r²SCAN is usually too narrow, so it needn't be nearer the real one than the gap without."], "caution": "Some of these results are doubtful; see the notes after them.", "structure": {"cell": {"a": 13.568, "b": 5.627, "c": 7.219, "beta": 112.6}, "sites": [["Ba", "4i", 0.176, 0, 0.147], ["Bi", "4i", 0.4878, 0, 0.7561], ["As", "4i", 0.1565, 0, 0.6517], ["O", "4g", 0, 0.2715, 0], ["O", "4i", 0.0814, 0, 0.4063], ["O", "4i", 0.2891, 0, 0.69], ["O", "8j", 0.1394, 0.2451, 0.7758]], "relaxed_in": "r²SCAN", "starting_structure": "a calculated one from the Open Quantum Materials Database"}, "values": {"refractive_index_at_long_wavelengths": 1.96, "electronic_permittivity": 3.85, "refractive_index_at_589_nm": 2.01, "refractive_index_at_589_nm_by_polarisation": {"at 49° from c": 1.97, "along b": 2.0, "at 27° from a": 2.05}, "birefringence_at_long_wavelengths": 0.07, "birefringence_at_589_nm": 0.08, "abbe_number": 30, "onset_of_direct_absorption_at_1_per_μm_eV": 4.61, "onset_above_band_gap_eV": 0.35, "onset_of_direct_absorption_at_10_per_μm_eV": 5.09, "direct_absorption_at_589_nm_per_μm": 0, "efficiency_of_an_ideal_solar_cell_0.5_μm_thick_by_direct_absorption_percent": 0.0}, "ground_state": {"method": "r²SCAN", "program": "dft", "energy_above_hull_meV_per_atom": 30, "magnetic_order": "none"}, "notes_on_the_results": {"notes": ["Every transition is moved up by 0.91 eV, which makes the least direct gap 4.55 eV, as in HSE06. The band gap in HSE06 is 4.26 eV, and without phonons nothing is absorbed between the two.", "The transition across r²SCAN's least direct gap, at the zone-boundary point k = (1, 0, −0.5), is weak: its Kane energy 2|p|²/m is 0.02 eV, as a mean over polarisations. The first transition at that point whose mean Kane energy is 1 eV or more lies 0.07 eV higher.", "Some polarisation reaches 1 per μm at 4.59 eV, and at 5.18 eV all of them do, a spread of 0.59 eV. The first polarisation lies at 5° from a and the last perpendicular to the ab plane, 82° apart.", "Up to 12 eV, the mean ε₂, smoothed by 0.1 eV, has peaks of 4.7 at 6.4 eV, 3.6 at 8.3 eV and 3.6 at 9.8 eV.", "Spin–orbit coupling, which is left out, narrows the least direct gap by 0.27 eV, and may move the onsets by as much.", "The remaining notes are on the crystal's structure and ground state.", "Another structure of this formula, one built by analogy with a form of CaBiAsO₅, in space group P-1, lies 29 meV per atom below the crystal.", "Without spin–orbit coupling, a wide gap in r²SCAN of an oxide of Bi is typically within about 10% of the measured edge of absorption."]}, "run_times": {"this_property": ["HSE06 single point with band energies (16 atoms, 30 k-points, bands at 6 k-points): 20 s on 16 vCPUs (AMD EPYC).", "r²SCAN single point with independent-particle optics (16 atoms, 60 k-points, 133 bands, k·p interpolation between the k-points): 52 s on 4 vCPUs (AMD EPYC).", "r²SCAN single point with independent-particle optics (16 atoms, 60 k-points, 1 k-point for the optics, 40 empty bands): 21 s on 4 vCPUs (AMD EPYC).", "Together these used 10 vCPU-minutes."]}}